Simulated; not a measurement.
{"formula": "TbCo12B6", "space_group": "R-3m", "property": "magnetic ground state among collinear orders", "method": {"name": "r²SCAN", "program": "our DFT code", "known_error": "On metals of V to Ni other than oxides and halides in our tests, it told rightly whether a magnet has a net moment or is an antiferromagnet in 82 of 96, made strong magnets' net moments 14% too large on average, and gave moments to 13 of 22 that have no magnetic order. Its competing phases and elements may have used one too. Put on one zero, their energies agreed within 0.13 meV per atom in nine of ten, but about one magnetic run in fifty ended in another state."}, "notes": ["The moments are spins alone, and a site's is that within a sphere whose radius is about 0.4 of its atom's shortest bond.", "A label such as Co1 counts that element's sites, in the structure's order.", "Moments that are too large can reverse the polarisation's sign, as they do in iron.", "Tb is calculated as trivalent, with its 4f electrons held in the core, so their moment and levels are left out. Its PAW file is pslibrary's, regenerated with an added f projector that was set by agreement with VASP.", "r²SCAN puts the magnetic metals Cr, Fe and Co too low in energy beside many of their compounds, so one that has been made can seem unstable, most of all where that element is among its competing phases.", "In our tests r²SCAN made most magnetic metals' net moments too large, a few by over half. A weak moment can be several times too large, and even a large one may not be real."], "caution": "Some of these results are doubtful; see the notes after them.", "values": {"magnetic_order_without_4f_moments": "ferromagnetic", "kind_of_order_is_decided_in_this_method": true, "net_moment_without_4f_moments_μB_per_formula_unit": 9.57, "magnetisation_without_4f_moments_T": 0.6, "site_moments_without_4f_moments_μB": {"Tb": -0.09, "Co1": 0.46, "Co2": 1.35, "B": -0.06}, "spin_polarisation_at_fermi_level_percent_without_4f_moments": -30, "list_of_orders": [{"order": "parallel spins", "energy_meV_per_magnetic_atom": 0}, {"order": "spins opposed in none of the Co2–Co2 pairs at 2.44 Å, 1/6 of the Co1–Co2 pairs at 2.46 Å and 1/6 of the Co2–Co2 pairs at 2.51 Å", "energy_meV_per_magnetic_atom": 7.9}, {"order": "spins opposed in 1/3 of the Co2–Co2 pairs at 2.44 Å, none of the Co1–Co2 pairs at 2.46 Å and none of the Co2–Co2 pairs at 2.51 Å (0.4 to 1.4 μB on only 5/6 of the Co)", "energy_meV_per_magnetic_atom": 57}, {"order": "spins opposed in all of the Co2–Co2 pairs at 2.44 Å and none at 2.51 Å (1.4 μB on only half of the Co)", "energy_meV_per_magnetic_atom": 80}]}, "structure": {"cell": {"a": 9.343, "c": 7.357}, "sites": [["Tb", "3a", 0, 0, 0], ["Co", "18g", 0.3674, 0, 0.5], ["Co", "18h", 0.0907, 0.9093, 0.3671], ["B", "18h", 0.1492, 0.8508, 0.6199]], "relaxed_in": "r²SCAN", "starting_structure": "a calculated one from the Materials Project"}, "ground_state": {"method": "r²SCAN", "program": "our DFT code", "energy_above_hull_meV_per_atom": 20}, "notes_on_the_results": {"notes": ["By their coarse meshes of k-points, the list's energies can be several meV off.", "The polarisation is averaged over about 0.1 eV, and is negative since it favours the minority spin.", "This is the lowest state found from 13 collinear starts. The list's distances and energies, per magnetic atom, are from rougher runs with fewer k-points, on the structure relaxed from parallel spins. With the two compared states relaxed and with the full k-points, the best other state lies 5.1 meV per magnetic atom higher. The best other state turns over less often than the simplest orders do, as with two layers up and two down, or unevenly, as with one spin in four. Against parallel spins, the lowest of the simplest lies at +57 meV per magnetic atom in the rougher runs. The list leaves out further states, from +60 up. The atoms that count as magnetic here are half of the Co."]}}